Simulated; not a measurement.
{"formula": "CoB", "space_group": "Pnma", "property": "relaxed structure and ground state", "method": {"name": "HSEsol", "program": "dft", "in_general": "The crystal is relaxed with density functional theory in a plane-wave PAW code, using HSEsol, a hybrid of PBEsol with a quarter of exact exchange at short range, with spin. DFT starts from a learned potential's guess (PET-MAD or PET-OMat) where that lies near the starting structure, and from the starting structure too where the guess goes far. A few collinear magnetic orders are tried wherever a moment survives, and the relaxation keeps the starting symmetry unless such an order lowers it. All this is at 0 K, for perfectly ordered crystals, without zero-point energy, spin–orbit coupling, a Hubbard U or long-range dispersion forces. Here r²SCAN relaxes each crystal first and searches its magnetic orders. HSEsol then relaxes it again on a coarser k-mesh, and its energy is corrected to the usual mesh by the change that r²SCAN shows between the two. In HSE06, where we tested it, that leaves an error of about 2 meV per atom in an insulator, and up to 20 in a metal. Where both functionals give a crystal no moments and a gap of over 0.15 eV, and r²SCAN shows that the coarser mesh displaces its structure, that is corrected in the same way.", "caveats": ["The hcp Co that was compared keeps the crystal's symmetry. In our tests in HSE06, a state of its d orbitals with lower symmetry lay up to 0.11 eV per atom below that, though still above fcc Co.", "HSEsol keeps HSE06's screening length, which HSE06's authors chose partly by its agreement with 13 solids' measured band gaps."]}, "notes": ["HSEsol began from r²SCAN's result, and ran on a coarser k-mesh. Its energy is corrected to the usual mesh by the change that r²SCAN shows between the two, which in a metal leaves it uncertain by 5 to 20 meV per atom.", "The hcp Co that was compared keeps the crystal's symmetry. In our tests in HSE06, a state of its d orbitals with lower symmetry lay up to 0.11 eV per atom below that, though still above fcc Co."], "values": {"volume_Å3_per_atom": 7.28, "density_g_per_cm3": 7.96, "formation_energy_eV_per_atom": -0.133, "band_gap_eV": 0.0, "magnetic_order": "none"}, "structure": {"cell": {"a": 4.999, "b": 3.04, "c": 3.832}, "sites": [["Co", "4c", 0.1774, 0.25, 0.129], ["B", "4c", 0.0324, 0.25, 0.6278]], "relaxed_in": "HSEsol", "starting_structure": "a measured one from the Crystallography Open Database", "before_relaxation": {"space_group": "Pnma", "cell": {"a": 5.243, "b": 3.037, "c": 3.948}, "sites": [["Co", "4c", 0.18, 0.25, 0.125], ["B", "4c", 0.037, 0.25, 0.64]]}}, "measured": ["Measured at an unlisted temperature: a = 5.243 Å, b = 3.037 Å and c = 3.948 Å (Wyckoff, Crystal Structures, volume 1, 1963; COD 9008945). The relaxed volume is 7.4% smaller. In the measured cell, the relaxed fractional coordinates put every atom within 0.06 Å of its measured place."], "notes_on_the_results": {"notes": ["Relaxed CoB: space group Pnma, 8 atoms in the primitive cell, 7.28 Å³ per atom, 7.96 g/cm³", "Neighbours: Co has 7 B at 2.03 to 2.10 Å and 8 Co (2 at 2.54, 4 at 2.55 and 2 at 2.67 Å). B has 2 B at 1.84 Å (112° apart) and 7 Co at 2.03 to 2.10 Å.", "Formation energy: −0.133 eV per atom, from ferromagnetic fcc Co (space group Fm-3m; HSEsol puts this form 172 meV per atom lower than hcp Co) and α-rhombohedral B (space group R-3m).", "Magnetism: no moments. No lower state with moments came from a search in r²SCAN, or from a start with high spins in HSEsol.", "r²SCAN had relaxed the crystal to 7.55 Å³ per atom.", "Band gap (HSEsol): none, or under 0.05 eV. The band edges aren't followed once the gap has closed, so how far the bands overlap or have crossed is unknown."]}, "run_times": {"this_calculation": ["r²SCAN single point, 11 runs (8 atoms): from 4 s (250 k-points) to 17 s (504 k-points, spin-polarised, light settings) on 4 vCPUs (AMD EPYC), summing to 1.9 min.", "r²SCAN single point, 2 runs (16 atoms, 288 k-points, spin-polarised, light settings): 7 to 12 s each on 16 vCPUs (AMD EPYC).", "r²SCAN relaxation (8 atoms, 600 k-points, 12 steps): 10 s on 16 vCPUs (AMD EPYC).", "HSEsol single point, 3 runs (8 atoms, 250 k-points): from 37 s to 92 s (spin-polarised) on 16 vCPUs (Intel Xeon), summing to 3.6 min.", "HSEsol relaxation (8 atoms, 250 k-points, 8 steps): 2.4 min on 16 vCPUs (AMD EPYC).", "r²SCAN single point with band energies, 2 runs (8 atoms, 756 k-points): 5 s (bands at 550 k-points) and 19 s (bands at 1,901 k-points) on 16 vCPUs.", "r²SCAN single point with band energies, 2 runs (8 atoms, 756 k-points): 6 s (bands at 14 k-points) and 6 s (bands at 10 k-points) on 4 vCPUs (AMD EPYC).", "HSEsol single point with band energies (8 atoms, 324 k-points, bands at 7 k-points): 47 s on 16 vCPUs (AMD EPYC).", "Together these used 2.2 vCPU-hours."]}}